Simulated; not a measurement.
{"formula": "La3AgSiS7", "space_group": "P6_3", "property": "surface energy and band edges", "of": {"face": "(1 1 -2 0)", "termination": "half a plane of Ag2Si2S2, with S at 0.35 Å beneath it as cut"}, "method": {"name": "r²SCAN on a slab, with HSE06 for the band edges that are marked so", "program": "dft", "known_error": "In our tests on ten faces, ionisation energies were on average 0.4 eV off in HSE06 and 0.8 in r²SCAN, and up to 1.1 and 1.7 too low (MgO), and seven faces' affinities 0.3 and 0.4 eV off on average, and up to 0.9 and 1.2; the surface energy is untested."}, "notes": ["The band edges are the crystal's own, and leave out the face's states in the gap.", "The cut leaves half of one plane on each side, and a face that ends in a whole plane can have very different values.", "The Ag–La and Ag–Ag pairs were taken for bonds by their distances alone. Here those atoms are at most weakly bonded to each other, so those pairs are better read as contacts.", "The slab is bare and stoichiometric. A learned potential (PET-OMat) chose its cut and starting positions, from which r²SCAN relaxed it, with its middle held. A reconstruction may have been missed.", "The remaining notes are on the crystal's structure and ground state.", "r²SCAN puts Cu's and Ag's filled d levels too high, so such a compound's gap is typically 0.6 to 1.1 eV too narrow, and can close."], "caution": "Some of these results are doubtful; see the notes after them.", "structure": {"cell": {"a": 10.497, "c": 5.817}, "sites": [["Ag", "2a", 0, 0, 0], ["La", "6c", 0.121, 0.3596, 0.0363], ["Si", "2b", "1/3", "2/3", 0.6251], ["S", "2b", "1/3", "2/3", 0.2638], ["S", "6c", 0.0868, 0.2637, 0.5243], ["S", "6c", 0.1194, 0.5935, 0.7659]], "relaxed_in": "r²SCAN", "starting_structure": "a measured one from the Crystallography Open Database", "slab": {"atoms": 72, "thickness_A": 15.7, "surface_cell": {"a": 5.82, "b": 18.18, "gamma": 90.0}}}, "values": {"surface_energy_J_per_m2": 0.83, "ionisation_energy_eV": 5.87, "electron_affinity_eV": 3.61, "ionisation_energy_hse06_eV": 6.21, "electron_affinity_hse06_eV": 3.42, "gap_at_face_eV": 1.87, "filled_surface_states_above_valence_top_eV": 0.39, "tensile_surface_stress_averaged_over_directions_N_per_m": 0.5, "outer_atoms_move_out_from_slab_middle_A": {"Ag": -0.14, "Si": -1.0, "S": -0.22}}, "ground_state": {"method": "r²SCAN", "program": "dft", "energy_above_hull_meV_per_atom": 0, "magnetic_order": "none"}, "notes_on_the_results": {"notes": ["Relaxing moves Si atoms by up to 1.2 Å, so the values are of a face that has rearranged, and may no longer end as it was cut.", "The cut breaks 11.3 La–S (2.92 to 3.15 Å), 3.8 Ag–La (3.33 Å), 1.9 Ag–Ag (2.91 Å), 1.9 Ag–S (2.45 Å) and 1.9 Si–S (2.14 Å) bonds per nm², for the two new faces together.", "Another cut of this face gives 0.82 J/m²."]}, "run_times": {"this_property": ["The learned potential PET-OMat, first guess at the structure, which DFT may not use (24 atoms): 8 s on 4 vCPUs (Intel Xeon).", "The learned potential PET-OMat, screening and relaxations of candidate slabs, 4 runs (at most 128 atoms): from 48 s (1 face) to 4.6 min (13 faces) on 16 vCPUs, summing to 8.3 min.", "r²SCAN relaxation in a fixed cell, 10 runs (cell with vacuum): from 36 s (48 atoms, 3 k-points, 6 steps) to 4.6 min (120 atoms, 4 k-points, 9 steps) on 16 vCPUs (AMD EPYC), summing to 15 min.", "r²SCAN single point, 24 runs: from 16 s (48 atoms, 3 k-points, cell with vacuum) to 12 min (120 atoms, 30 k-points, cell with vacuum) on 16 vCPUs (AMD EPYC), summing to 34 min.", "r²SCAN single point, 4 runs (24 atoms): from 16 s (20 k-points) to 49 s (40 k-points) on 4 vCPUs (AMD EPYC), summing to 2.2 min.", "r²SCAN single point with band energies, 5 runs (cell with vacuum): from 2.3 min (72 atoms, 8 k-points, bands at 13 k-points) to 9.2 min (120 atoms, 4 k-points, bands at 14 k-points) on 16 vCPUs (AMD EPYC), summing to 19 min.", "r²SCAN single point with band energies, 2 runs (24 atoms, bands at 1 k-point): 15 s (16 k-points) and 23 s (36 k-points) on 4 vCPUs (AMD EPYC).", "HSE06 single point with band energies (24 atoms, 36 k-points, bands at 2 k-points): 53 s on 32 vCPUs (Intel Xeon).", "HSE06 single point, 5 runs (cell with vacuum): from 12 min (48 atoms, 3 k-points) to 49 min (72 atoms, 2 k-points) on 16 vCPUs (AMD EPYC), summing to 2.7 h.", "Together these used 65 vCPU-hours.", "These runs were for 8 cuts of its faces together."]}}